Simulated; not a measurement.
{"formula": "Ga2SbAs", "space_group": "P-4m2", "property": "barrier to an atom's migration", "of": {"atom": "As", "mechanism": "interstitial", "path": "the easiest that leads in all three directions"}, "method": {"name": "r²SCAN+rVV10 in a supercell, on paths from nudged elastic bands in the learned potential PET-MAD", "program": "The DFT code, with UPET 0.3.1 and ASE 3.30 for the paths", "known_error": "For insulators' own interstitials we have compared only four barriers with measurements, and plain r²SCAN was 0.2 to 0.4 eV too low for F in three fluorites, and 0.06 for Ag in AgBr; the highest of those barriers is about 1.0 eV."}, "notes": ["The barrier is the least energy, above the lowest form of one isolated interstitial, at which the hops that were found join into one network in three directions. The energy to make the interstitial, its binding to other defects, and zero-point motion are left out.", "The supercell has 64 atoms and repeats every 11.8 Å, with the crystal's lattice held. The supercell is neutral, but its interstitial may pass charge to the crystal's bands, and a real one may be charged.", "The potential's own values and the hops' lengths come from structures that the learned potential PET-MAD relaxed and DFT didn't. The potential was trained on r²SCAN.", "For such a defect a potential can be much farther from DFT than for a simple ion in a salt.", "Fixed settings of the search for hops, unless a run says otherwise: BFGS relaxes the defect's forms to 0.015 eV/Å or for 150 steps, whichever comes first. A band starts with 5 to 9 images between its ends, and has springs of 1 eV/Å² and the improved tangent. FIRE moves it to 0.3 eV/Å or for 25 steps, and then, with its top image climbing and looser limits for the others, to 0.04 eV/Å or for 80 steps. A band that passes a resting place is split there. A top image that hasn't settled is then moved on its own, by BFGS. A hop is given up if its ends relax to other places, if over 0.12 eV/Å is left on its top image, or if an atom jumps over 2.2 Å between images. In a larger cell BFGS relaxes each form and saddle to 0.01 eV/Å or for 110 steps, with a saddle kept from moving along its band. Any band still running 120 minutes into the search is stopped, and so is any relaxation at 180 minutes.", "Fixed settings of DFT's correction of a hop: it takes up to 10 quasi-Newton steps, which start from the potential's force constants and move no atom over 0.2 Å. They end once the next is predicted to change the energy by under 0.02 eV, or 0.06 after the last that is allowed, and that change is added. A saddle whose first forces reach 0.15 eV/Å (rms) is also tested by a step off it, if any step is left.", "The values leave out spin–orbit coupling.", "The remaining notes are on the crystal's structure and ground state.", "The ground state's two gaps alone don't show whether spin–orbit coupling has inverted the bands.", "With spin–orbit coupling a gap in r²SCAN+rVV10 is usually too narrow, unless the bands are inverted, so it needn't be nearer the real one than the gap without."], "caution": "Some of these results are doubtful; see the notes after them.", "values": {"barrier_in_all_three_directions_eV": 1.81, "hops_calculated_in_DFT": [{"between": "form A and form B", "atoms_move_by_Å": [1.98, 1.31, 1.27], "saddle_above_the_lowest_form_eV": 0.91}, {"between": "form C and form C", "length_Å": 2.44, "saddle_above_the_lowest_form_eV": 1.81}], "energy_above_the_lowest_form_eV": {"form A": 0.0, "form B": 0.35, "form C": 0.44, "form D": 0.58}, "neighbours_of_the_moving_atom": {"at_the_limiting_saddle": "1 As at 2.55 Å and 4 Ga at 2.69 to 2.98 Å", "nearest_other_atom_there": "Sb at 2.98 Å", "nearest_As_there_had_they_not_moved": "2.53 Å"}, "by_the_learned_potential_alone": {"barrier_in_all_three_directions_without_size_correction_eV": 1.06, "energies_along_the_limiting_hop_without_size_correction_eV": [0.32, 0.59, 1.02, 1.06, 1.06, 0.66, 0.35], "limiting_hop_bows_by_Å": 0.3}}, "structure": {"cell": {"a": 4.157, "c": 5.88}, "sites": [["Ga", "2g", 0, 0.5, 0.2672], ["Sb", "1a", 0, 0, 0], ["As", "1c", 0.5, 0.5, 0.5]], "relaxed_in": "r²SCAN+rVV10", "starting_structure": "an ordered model of a disordered alloy, made by putting other elements into a structure from the Materials Project or the Crystallography Open Database and relaxing it with the learned potential PET-OMat"}, "ground_state": {"method": "r²SCAN+rVV10", "program": "dft", "energy_above_hull_meV_per_atom": 35, "magnetic_order": "none"}, "notes_on_the_results": {"notes": ["As the potential relaxes it in this supercell, without DFT, the interstitial can rest in several forms. Form A is a pair of As atoms 2.34 Å apart, in place of one on a site of As. Form B, which is 0.12 eV higher, is a pair of As atoms 2.38 Å apart, in place of one on a site of As. Form C, which is 0.32 eV higher, is at (0.38, 0.50, 0.20), with 1 Ga at 2.33 Å and 1 As at 2.35 Å. Form D, which is 0.43 eV higher, is at (0.23, 0.50, 0.04), with 1 Ga at 2.31 Å and 2 Sb at 2.58 Å.", "The path passes a resting place that DFT didn't calculate, and that the potential, on a structure that it alone relaxed, puts within 0.07 eV of the lowest form. If DFT had it lower than that form, the barrier would be higher by the difference. The path also needs 1 other kind of hop, with a lower saddle, which this calculation left to the potential.", "The barrier isn't corrected for the strain between the defect and its periodic copies, which is often worth 0.1 eV. The potential's correction, from a cell of 256 atoms (20.4 Å), wasn't applied, since the potential is too far from r²SCAN+rVV10 here.", "With the interstitial at rest the supercell has an empty level that is no higher than the top of the crystal's valence band, so the interstitial itself is probably charged.", "The supercell's net moment is 0.8 μB with the interstitial at rest, and 2.3 at the saddle, where the moving As has 0.4. Each was started from one pattern of spins, and other states of the spins or orbitals, which weren't searched, could shift the barrier.", "On the potential's interstitial and saddle, r²SCAN+rVV10 found forces of 0.10 eV/Å (rms). Relaxing them in r²SCAN+rVV10 moved atoms by up to 0.32 Å. That took 1 step for the interstitial and 4 steps for the saddle.", "The easiest path, which crosses the crystal in the ab plane, takes 0.91 eV, by a calculation that rests partly on structures which only the potential relaxed.", "In the supercell the potential has 0.84 eV for the saddle that limits its own easiest path, and on the same structures, with no atom moved, a second potential, PET-OMat, has 0.82 eV.", "The search follows a limited number of forms and hops, and can miss a lower path. Of 21 candidate hops, 15 were followed to a saddle, and 7 of those proved to be several hops in a row.", "The remaining notes are on the crystal's structure and ground state.", "In r²SCAN+rVV10, a gap as narrow as this crystal's is often half the real one, or less."]}, "run_times": {"this_property": ["The learned potential PET-MAD, relaxations and nudged elastic bands for an interstitial's hops (65 atoms, at least 15 paths, minima and saddles relaxed again with 257 atoms): 27 min on 16 vCPUs (Intel Xeon).", "The learned potential PET-MAD, finite-difference Hessian to precondition DFT's steps, 6 runs (65 atoms): 47 to 61 s each on 4 vCPUs (AMD EPYC), summing to 5.5 min.", "r²SCAN+rVV10 single point, 15 runs (65 atoms, 3 k-points, spin-polarised): 27 to 47 s each on 16 vCPUs, summing to 8.4 min.", "Together these used 9.7 vCPU-hours."]}}